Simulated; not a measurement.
{"formula": "Cs3HgCd2F9", "space_group": "P-3m1", "property": "refractive index and optical absorption", "method": {"name": "r²SCAN by independent particles, moved to HSE06's gap, without excitons, local fields, phonons or spin–orbit coupling", "program": "dft", "known_error": "In our tests on 54 crystals with direct gaps over 1.2 eV, it missed the refractive index measured below the gap by 3% on average, while Abbe numbers were about a quarter too high, and absorption near the edge was often only half the measured."}, "notes": ["If p, d or f levels of Hg form a band edge, spin–orbit coupling mixes them, which can brighten a weak or forbidden transition, though not one that parity forbids, and can shrink the spread between polarisations.", "The onsets rest on HSE06's gap, which is too narrow in such halides, and leave out excitons, which lower a real edge and so take back part of that error. In our tests on five, that gap lay from 1.5 eV under the measured edge of absorption to 0.3 above it.", "Coordinates of k are in the reciprocal axes of the conventional cell.", "The remaining notes are on the crystal's structure and ground state.", "The gap of a halide in r²SCAN is typically 25 to 35% too narrow, by our tests."], "caution": "Some of these results are doubtful; see the notes after them.", "structure": {"cell": {"a": 6.38, "c": 7.819}, "sites": [["Cs", "1a", 0, 0, 0], ["Cs", "2d", "1/3", "2/3", 0.3355], ["Hg", "1b", 0, 0, 0.5], ["Cd", "2d", "1/3", "2/3", 0.8386], ["F", "3e", 0.5, 0, 0], ["F", "6i", 0.1698, 0.8302, 0.6714]], "relaxed_in": "r²SCAN", "starting_structure": "a calculated one from the Alexandria database"}, "values": {"refractive_index_at_long_wavelengths": 1.6, "electronic_permittivity": 2.56, "refractive_index_at_589_nm": 1.62, "refractive_index_at_589_nm_by_polarisation": {"across c": 1.62, "along c": 1.61}, "birefringence_at_long_wavelengths": 0.0, "birefringence_at_589_nm": 0.0, "abbe_number": 54, "onset_of_direct_absorption_at_1_per_μm_eV": 5.57, "onset_above_band_gap_eV": 1.48, "onset_of_direct_absorption_at_10_per_μm_eV": 6.05, "direct_absorption_at_589_nm_per_μm": 0, "efficiency_of_an_ideal_solar_cell_0.5_μm_thick_by_direct_absorption_percent": 0.0}, "ground_state": {"method": "r²SCAN", "program": "dft", "energy_above_hull_meV_per_atom": 0, "magnetic_order": "none"}, "notes_on_the_results": {"notes": ["Every transition is moved up by 1.29 eV, which makes the least direct gap 4.44 eV, as in HSE06. The band gap in HSE06 is 4.09 eV, and without phonons nothing is absorbed between the two.", "The transition across r²SCAN's least direct gap, at a point near k = (0.05, 0, 0.12), is weak: its Kane energy 2|p|²/m is 0.02 eV, as a mean over polarisations (0.03 across c and 0.00 along c). The first transition at that point whose mean Kane energy is 1 eV or more lies 1.37 eV higher.", "Direct absorption that is under 1 per μm, but can still matter in a thick piece, begins at the least direct gap of 4.44 eV.", "Some polarisation reaches 1 per μm at 5.47 eV, and at 5.70 eV all of them do, a spread of 0.23 eV. By axis, it is first reached at 5.47 eV across c and 5.70 eV along c.", "Up to 11 eV, the mean ε₂, smoothed by 0.1 eV, has peaks of 1.4 at 6.6 eV, 1.7 at 8.6 eV and 0.98 at 9.8 eV.", "Spin–orbit coupling, which is left out, narrows the least direct gap by 0.08 eV, and may move the onsets by as much."]}, "run_times": {"this_property": ["HSE06 single point with band energies (15 atoms, 36 k-points, bands at 3 k-points): 26 s on 16 vCPUs (AMD EPYC).", "r²SCAN single point with independent-particle optics (15 atoms, 72 k-points, 130 bands, k·p interpolation between the k-points): 41 s on 4 vCPUs (AMD EPYC).", "r²SCAN single point with independent-particle optics (15 atoms, 72 k-points, 1 k-point for the optics, 27 empty bands): 12 s on 4 vCPUs (AMD EPYC).", "Together these used 10 vCPU-minutes."]}}